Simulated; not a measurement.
{"title": "A matched pair for the selective deposition of Mo: MoCl₅, with SiMe₂(NMe₂)₂ as the inhibitor, on W(110) and on Si₃N₄", "precursor": "MoCl₅ [molybdenum pentachloride]", "inhibitor": "SiMe₂(NMe₂)₂ [bis(dimethylamino)dimethylsilane]", "co-reactant": "H₂ [hydrogen]", "series": ["Selective deposition: each precursor, after SiMe₂(NMe₂)₂ [bis(dimethylamino)dimethylsilane], on two surfaces. The first is bare W(110), and the second is amorphous Si₃N₄ with 4.3 NH₂ and 4.3 NH per nm²", "Selective deposition: MoCl₅ [molybdenum pentachloride], after each inhibitor, on two surfaces. The first is bare W(110), and the second is amorphous Si₃N₄ with 4.3 NH₂ and 4.3 NH per nm²"], "method": "Plane-wave PAW DFT, on periodic slabs. Learned potentials quenched any glass and proposed the poses and paths, and r²SCAN+rVV10 refined the lowest, so it gives the structures, bond lengths and charges. The other functionals' energies are single points on those structures, with hybrids only where the slab has a gap. A lower pose or path may exist, and only a few sorts of first reaction were searched. On a layer those were up to three sorts at what is left of the surface, and one attack on the inhibitor.", "known_errors": "Such calculations failed our test of whether they predict a measured selectivity. A kinetic rule, which we fixed beforehand, turned their energies into a call of growth on one surface, on the other, or with no selectivity. It was right for 22 of 50 published cases (44%), where always saying “no selectivity” is right for 25. Of the 25 selective cases it got 6 and had 3 backwards, and it called 9 of the other 25 selective. Where all the functionals agreed it was right for 19 of 38. On 24 further cases it got 11, as does that same guess. This tests the slabs, the energies and that rule together, and says nothing of any one energy's accuracy. The simpler comparisons of rates that are given here weren't tested themselves, and neither they nor the methods' agreement should be read as a forecast of whether or where a film grows. Each surface is one small, ideal patch, which is taken to stay as it is. A rate is that of the most reactive site that was found, however scarce, so a face with few such sites can seem as reactive as one with many. Steps, grain boundaries, dirt, later reactions, the precursor's decomposition in the gas and the growth of nuclei are left out, so a ratio of first steps' rates isn't a film's selectivity. This method's transition states missed our check against measurements: r²SCAN+rVV10 put 18 of 19, mostly of small molecules on silicon and metals, lower against the gas than experiments do, and was off by 0.38 eV on average (76% of their mean size, or 3.7 decades in a rate at 250 °C), and rev-vdW-DF2 by 0.30 eV (59%). A second check judged r²SCAN+rVV10's mean errors by pass marks that we fixed beforehand. Its measurements are mostly of small molecules, and its desorptions mostly of weakly bound ones, near 200 K. The 55 free-energy barriers to desorption from metals were 22% off, mostly too high, which passes, but is no better than guessing one value for all (rev-vdW-DF2 was 30% off, mostly too low, and misses). Without Au and Ag r²SCAN+rVV10's error is 32%, which would miss. The 31 on bare oxides and graphite were 18% off, which passes (rev-vdW-DF2 was 29% off, and misses). The 20 prefactors of desorption were 1.5 decades off, mostly too high, which only just passes, but is no better than guessing one value for all. The 16 free-energy barriers to a first reaction on metals were 26% off, mostly too low, which misses (rev-vdW-DF2 was 26% off, mostly too low, and misses). The 14 free-energy barriers to a layer's decomposition on metals were 51% off, mostly too high, which misses, and is no better than guessing one value for all (rev-vdW-DF2 was 50% off, and misses). The worst was four times too high, in a perfect layer that left its fragments no free site, and 3 more layers gave no value. The 10 chances that a precursor reacts at a collision were 4.2 decades off, too high in 8, which misses, and is no better than guessing one value for all (rev-vdW-DF2 was 4.0 decades off, too high in 8, and misses). About half of those references are our estimates from the dose that saturates a face, whereas the calculation is for its best site. The 12 chances that H₂ or CH₄ reacts at a collision with a metal were 1.6 decades off, too high in 12, which passes (rev-vdW-DF2 was 1.0 decades off, too high in 10, and passes). The 43 full layers' densities were 27% off, which misses. On metals the outcome was right for 42 of 43 molecules that react on heating, and 18 of 27 that leave whole, which misses. Another 5 of its slowest cases hadn't ended. No rate was checked for a precursor of Mo, Ru or Hf, on a native oxide, or for any precursor on a layer. The Si₃N₄ slab isn't in its lowest form. The values here count from the slab as it was prepared, unless they say otherwise.", "definitions": "Energies are electronic ones, in eV, with no zero-point term. A binding energy, a top and a reaction energy count from the surface and the molecule apart, and are negative where they lie lower. A reaction's top is its highest saddle, or what stands in for one, and its products may lie higher still. Its barrier is that top above the whole molecule's bound state, as it's given. No barrier was searched between that state and the gas or a path's start, so the desorption barrier is taken as the binding's size. A reaction's values are those of the site where its path was followed, and its product may lie lower at another. A table of the fastest reaction's rates takes each method's own fastest at each temperature. But on a layer each reaction's way in from the gas was followed too, and gives the top where it's the harder step. A layer's loss counts from the intact layer, with any co-reactant apart. It's that of one of the better-held molecules, so a weaker one may go sooner, and the last ones later. A method that has no value for it is given r²SCAN+rVV10's in the fates. Those and the uptakes are a freshly dosed layer's, before any co-reactant. A star marks what is bound to the surface, and ·H a molecule or ligand that has taken up a hydrogen.", "rates": {"about": "Rates are by transition-state theory, from each named method's energies on r²SCAN+rVV10's structures, with a value for each temperature. The spread is the range of the methods' logarithms. rev-vdW-DF2 and optB88-vdW are close kin, so their agreement shows little. Gases are ideal, with their translation, rigid rotation, symmetry number and spin. Calculated vibrations are r²SCAN+rVV10's harmonic ones, of the whole molecule and of the surface's light atoms that it engages. A small imaginary one counts as real, and any under 50 cm⁻¹ is raised to that. Vibrations from the clean face are r²SCAN+rVV10's harmonic ones for the same sort of state without the inhibitor, so they leave out any entropy that crowding takes. Estimated vibrations come from a rule of ours, which turns a gas's rigid motions into soft vibrations and is fitted to calculated ones, so their prefactors are only typical ones. On 919 calculated states, most of them outside that fit, it misses the free energy's thermal part by 12% on average (about 13-fold in a rate at 280 °C), and by far more with bulky ligands, so it's shifted to match a like calculated state where there is one. Every site is taken to cover 0.2 nm², to match the calculated one, to ignore its neighbours and to trap each molecule that strikes it while it's empty. Desorption follows from that by detailed balance. “At once” marks a constant over kT/h, about 10¹³ s⁻¹, where this theory fails and no spread is given. A reaction's rate is how fast an unreacted site is converted for good, if that were its only reaction. A product can fall back until its by-product leaves, or until a further step uses it up, which is assumed to take a second. Only the time that a site spends unreacted is counted, so a rate can exceed that step's. A reaction with no barrier, whose product lies below the bound molecule, is taken straight from the gas, with no wait as that molecule, so its rate is an upper limit. A layer's group that leaves as a molecule counts as lost only once it's in the gas. An H atom that splits off an arriving molecule on a metal is assumed not to return. The rate includes the wait for a molecule, so it can't exceed the collisions, and methods that all reach that limit may still differ on the barrier. Tunnelling, other conformers and a weakly bound molecule's free gliding are left out, so the spread isn't the whole error. These are single steps on an ideal face, and not rates of growth.", "celsius": [250, 400, 550], "pressures_Pa": {"inhibitor": 100, "co-reactant": 100}}, "surfaces": {"W(110)": {"is": "bare W(110)", "work_function_eV": {"r²SCAN+rVV10": 4.99}}, "Si₃N₄": {"is": "amorphous Si₃N₄ with 4.3 NH₂ and 4.3 NH per nm²", "note": "This is one patch of 1.2 nm² of one glass, whose sites differ from each other and from other patches'. Its top has tetrahedra that share an edge, which may be unusually reactive.", "slab's_band_edges_from_the_vacuum_eV": {"r²SCAN+rVV10": {"highest_filled": -4.53, "lowest_empty": -0.76}, "HSE06-D3(BJ)": {"highest_filled": -5.15, "lowest_empty": -0.75}}}}, "precursor_on_the_clean_surfaces": {"W(110)": {"cell": "1.13 nm², 64 atoms before the gas, 3×3 k-points and 510 eV", "doubts": ["Some of these results are doubtful; see the notes after them."], "whole_molecule": {"held_by": "4 bonds between its Mo and the face's W and 6 bonds between its Cl and the face's W", "shortest_distances_Å": {"its Mo to the face's W": 2.74, "its Cl to the face's W": 2.42}, "its_most_stretched_bond": "Mo–Cl, by 18%", "bader_charge_of_the_bound_molecule_e": -1.73, "binding_energy_eV": {"r²SCAN+rVV10": -6.79, "rev-vdW-DF2": -6.19, "optB88-vdW": -6.05, "spread": "0.74 eV (11%)"}, "vibrations": "calculated", "desorption": {"log10_prefactor_per_second_at_400_C": 18.0, "log10_rate_constant_per_second": {"r²SCAN+rVV10": [-46.1, -31.8, -22.7], "rev-vdW-DF2": [-40.3, -27.3, -19.1], "optB88-vdW": [-39.0, -26.3, -18.2], "spread": [7.1, 5.5, 4.5]}}}, "fastest_reaction_by_r²SCAN+rVV10_at_400_C": {"equation": "MoCl₅ → MoCl₄* + Cl*", "doubts": ["Some of these results are doubtful; see the notes after them."], "sort": "scission of its Mo–Cl bond", "lengths_at_its_top_Å": {"Mo–Cl, parting": 2.69}, "bader_charge_of_the_gas's_atoms_at_its_end_e": -1.92, "vibrations": "calculated", "log10_prefactor_per_second_at_400_C": 12.5, "notes_on_the_results": {"doubts": ["By r²SCAN+rVV10 at 400 °C its product mostly falls back, so its rate rests on the assumed further step, and would be higher if that is quicker, as when its parts move apart on the metal or one of them desorbs."]}}, "notes_on_the_results": {"doubts": ["The search for poses also met a reacted state (MoCl₅ → MoCl₃* + Cl* + Cl*) at about -7.4 eV in r²SCAN+rVV10, below the bound molecule and every product on the surface that is given. No path to it is given, so the molecule may be held more firmly than these values and rates suggest."]}}, "Si₃N₄": {"cell": "1.16 nm², 105 atoms before the gas, 1×1 k-points and 510 eV", "doubts": ["Some of these results are doubtful; see the notes after them."], "whole_molecule": {"held_by": "1 bond between its Mo and the face's N and 2 hydrogen bonds between its Cl and the face's H", "shortest_distances_Å": {"its Mo to the face's N": 1.88, "its Cl to the face's H": 2.08}, "its_most_stretched_bond": "Mo–Cl, by 10%", "bader_charge_of_the_bound_molecule_e": -0.68, "binding_energy_eV": {"r²SCAN+rVV10": -2.49, "rev-vdW-DF2": -2.27, "optB88-vdW": -2.47, "HSE06-D3(BJ)": -2.83, "spread": "0.56 eV (22%)"}, "vibrations": "calculated", "desorption": {"log10_prefactor_per_second_at_400_C": 18.3, "log10_rate_constant_per_second": {"r²SCAN+rVV10": [-4.3, 0.8, 3.9], "rev-vdW-DF2": [-2.2, 2.4, 5.2], "optB88-vdW": [-4.1, 0.9, 4.1], "HSE06-D3(BJ)": [-7.5, -1.8]}}}, "fastest_reaction_by_r²SCAN+rVV10_at_400_C": {"equation": "N–H* + MoCl₅ → N–MoCl₄* + HCl", "sort": "exchange of its Cl with the face's N–H", "lengths_at_its_top_Å": {"N–H, parting": 3.25, "Mo–Cl, parting": 3.53, "Mo–N, forming": 1.92}, "vibrations": "calculated", "log10_prefactor_per_second_at_400_C": 12.4, "notes_on_the_results": {"doubts": ["At its path's end the HCl has given its proton to another atom, so its desorption energy includes its forming again."]}}, "other_reactions": [{"equation": "MoCl₅ → MoCl₅*, with new covalent bonds", "notes_on_the_results": {"doubts": ["At 400 °C its product mostly falls back."]}}], "notes_on_the_results": {"doubts": ["One of the face's protons moved to, or well towards, another atom under the bound molecule. The binding includes that, and no barrier to it was searched for."]}}}, "inhibitor_on_the_clean_surfaces": {"W(110)": {"cell": "1.13 nm², 64 atoms before the gas, 3×3 k-points and 510 eV", "whole_molecule": {"held_by": "2 bonds between its N and the face's W", "shortest_distances_Å": {"its N to the face's W": 2.38}, "its_most_stretched_bond": "Si–N, by 5%", "bader_charge_of_the_bound_molecule_e": -0.11, "binding_energy_eV": {"r²SCAN+rVV10": -1.95, "optB88-vdW": -1.61}, "vibrations": "calculated", "desorption": {"log10_prefactor_per_second_at_400_C": 20.6, "log10_rate_constant_per_second": {"r²SCAN+rVV10": [2.9, 6.9, 9.3], "rev-vdW-DF2": [6.2, 9.4, 11.4], "optB88-vdW": [6.1, 9.4, 11.4], "spread": [3.3, 2.5, 2.1]}}}, "fastest_reaction_by_r²SCAN+rVV10_at_400_C": {"equation": "SiMe₂(NMe₂)₂ → C₆H₁₇N₂Si* + H*, by C–H scission", "doubts": ["Some of these results are doubtful; see the notes after them."], "sort": "scission of one of its C–H bonds", "lengths_at_its_top_Å": {"C–H, parting": 1.41}, "bader_charge_of_the_gas's_atoms_at_its_end_e": -0.96, "barrier_eV": {"r²SCAN+rVV10": 0.21, "rev-vdW-DF2": 0.23, "optB88-vdW": 0.34, "spread": "0.13 eV (62%)"}, "top_eV": {"r²SCAN+rVV10": -1.74, "rev-vdW-DF2": -1.37, "optB88-vdW": -1.27, "spread": "0.47 eV (27%)"}, "vibrations": "calculated and estimated", "log10_prefactor_per_second_at_400_C": 12.5, "notes_on_the_results": {"doubts": ["By r²SCAN+rVV10 at 400 °C its H could return within a second, so its rate holds only if that H is carried off."]}}, "log10_rate_of_the_fastest_reaction_per_site_per_second": {"r²SCAN+rVV10": [5.3, 5.2, 5.2], "rev-vdW-DF2": [5.3, 5.2, 5.0], "optB88-vdW": [5.3, 5.2, 4.7], "spread": [0.0, 0.0, 0.5]}, "other_reactions": [{"equation": "SiMe₂(NMe₂)₂ → SiMe₂(NMe₂)* + NMe₂*", "doubts": ["Some of these results are doubtful; see the notes after them."], "r²SCAN+rVV10": {"top_eV": -1.76}, "notes_on_the_results": {"doubts": ["On its path the molecule comes near its periodic image, so the values include that contact.", "Its reaction energy is that of a lower form of the product, to which no way was calculated."]}}]}, "Si₃N₄": {"cell": "1.16 nm², 105 atoms before the gas, 1×1 k-points and 510 eV", "whole_molecule": {"held_by": "1 hydrogen bond between its N and the face's H", "shortest_distances_Å": {"its N to the face's H": 2.31}, "bader_charge_of_the_bound_molecule_e": 0.0, "binding_energy_eV": {"r²SCAN+rVV10": -0.75, "rev-vdW-DF2": -0.66, "optB88-vdW": -0.92, "HSE06-D3(BJ)": -0.81, "ωB97M-V": -0.87, "spread": "0.26 eV (35%)"}, "vibrations": "calculated", "desorption": {"log10_rate_constant_per_second": {"r²SCAN+rVV10": [12.0, "at once", "at once"], "rev-vdW-DF2": [12.9, "at once", "at once"], "optB88-vdW": [10.4, 12.1, 13.2], "HSE06-D3(BJ)": [11.5, 12.9, "at once"], "ωB97M-V": [11.0, 12.5, "at once"], "spread": [2.5, null, null]}}}, "fastest_reaction_by_r²SCAN+rVV10_at_400_C": {"equation": "N–H* + SiMe₂(NMe₂)₂ → N–SiMe₂(NMe₂)* + HNMe₂", "sort": "exchange of its NMe₂ with the face's N–H", "lengths_at_its_top_Å": {"N–H, parting": 1.69, "H–N, forming": 1.07, "Si–N, forming": 2.45}, "barrier_eV": {"r²SCAN+rVV10": 1.43, "rev-vdW-DF2": 1.38, "optB88-vdW": 1.43, "HSE06-D3(BJ)": 1.43}, "top_eV": {"r²SCAN+rVV10": 0.68, "rev-vdW-DF2": 0.72, "optB88-vdW": 0.5, "HSE06-D3(BJ)": 0.61, "ωB97M-V": 0.62, "spread": "0.22 eV (32%)"}, "reaction_energy_with_the_by_product_in_the_gas_eV": {"r²SCAN+rVV10": -0.47, "rev-vdW-DF2": -0.41, "optB88-vdW": -0.56, "HSE06-D3(BJ)": -0.62, "ωB97M-V": -0.55, "spread": "0.21 eV (45%)"}, "desorption_barrier_of_the_by_product_eV": {"r²SCAN+rVV10": 0.43, "rev-vdW-DF2": 0.41, "optB88-vdW": 0.52, "HSE06-D3(BJ)": 0.48, "ωB97M-V": 0.45, "spread": "0.11 eV (26%)"}, "vibrations": "calculated", "log10_prefactor_per_second_at_400_C": 11.3}, "log10_rate_of_the_fastest_reaction_per_site_per_second": {"r²SCAN+rVV10": [-9.2, -7.5, -6.4], "rev-vdW-DF2": [-9.6, -7.8, -6.7], "optB88-vdW": [-7.5, -6.2, -5.4], "HSE06-D3(BJ)": [-8.6, -7.0, -6.0], "ωB97M-V": [-8.7, -7.1, -6.1], "spread": [2.1]}}}, "inhibitor_layers": {"W(110)": {"form": "a layer of SiC₄H₁₂N and C₂H₆N from SiMe₂(NMe₂)₂, held by Si–W and N–W bonds (SiMe₂(NMe₂)₂ → SiC₄H₁₂N* + C₂H₆N*)", "molecules_in_the_cell": 2, "height_Å": 4.6, "bonds_to_the_face_of_its_largest_fragment": {"Si–W": {"for_each_molecule": 2.0, "mean_Å": 2.73}, "N–W": {"for_each_molecule": 1.0, "mean_Å": 2.28}}, "share_of_the_face_hidden_from_above": 0.83, "widest_opening_from_above_Å": 2.0, "widest_opening_with_one_missing_Å": 6.2, "energy_of_adding_the_first_eV": {"r²SCAN+rVV10": -3.34, "rev-vdW-DF2": -3.0, "optB88-vdW": -2.93, "spread": "0.41 eV (12%)"}, "loss_by_heat": {"equation": "C₄H₁₂NSi* → CH₃* + C₃H₉NSi*", "doubts": ["Only the scission of one of each molecule's Si–C bonds was searched. Its other bonds may part far sooner.", "Some of these results are doubtful; see the notes after them."], "top_eV": {"r²SCAN+rVV10": 0.74, "rev-vdW-DF2": 0.73, "optB88-vdW": 0.76, "spread": "0.03 eV (4%)"}, "reaction_energy_eV": {"r²SCAN+rVV10": 0.48, "rev-vdW-DF2": 0.46, "optB88-vdW": 0.49, "spread": "0.03 eV (6%)"}, "vibrations": "calculated and estimated", "log10_rate_of_crossing_its_top_per_molecule_per_second": {"r²SCAN+rVV10": [5.9, 7.4, 8.4], "rev-vdW-DF2": [6.0, 7.5, 8.5], "optB88-vdW": [5.7, 7.3, 8.4], "spread": [0.3, 0.2, 0.1]}, "notes_on_the_results": {"doubts": ["By r²SCAN+rVV10 at 400 °C its product mostly falls back, so its rate of crossing is an upper limit on its decomposing by this path.", "In C₄H₁₂NSi* → CH₃* + C₃H₉NSi* nothing was followed to the gas. Its products lie where the path ended, which may be far above their lowest places. So the molecule may decompose nearly as fast as it crosses that top."]}}}, "Si₃N₄": {"no_layer": "No layer was built, since by r²SCAN+rVV10 the whole molecule leaves within a second even at 100 °C, and no reaction that was found would leave a lasting product within an hour at 1 kPa and up to 400 °C."}}, "precursor_on_a_full_layer": {"W(110)": {"note": "These take the layer as given, though r²SCAN+rVV10 doesn't show it to stay at 250 or 400 or 550 °C.", "cell": "1.48 nm², with 138 atoms in the slab and its layer, 2×2 k-points and a cutoff of 510 eV", "doubts": ["Some of these results are doubtful; see the notes after them."], "not_searched": ["No further reaction was searched, since in the learned potential the precursor reacts freely with the face itself."], "whole_molecule": {"held_by": "the charge that it has traded with the surface, with no bond or hydrogen bond, going by distances", "shortest_distances_Å": {"its Cl to an inhibitor's H": 2.54}, "height_of_its_Mo_above_the_undisturbed_layer's_highest_heavy_atom_Å": 2.5, "bader_charge_of_the_bound_molecule_e": -0.88, "binding_energy_eV": {"r²SCAN+rVV10": -2.11, "rev-vdW-DF2": -1.63, "optB88-vdW": -1.85, "spread": "0.48 eV (23%)"}, "vibrations": "estimated", "desorption": {"log10_prefactor_per_second_at_400_C": 16.8, "log10_rate_constant_per_second": {"r²SCAN+rVV10": [-2.1, 2.2, 4.8], "rev-vdW-DF2": [2.5, 5.7, 7.7], "optB88-vdW": [0.4, 4.1, 6.4], "spread": [4.6, 3.5, 2.9]}}}, "fastest_reaction_by_r²SCAN+rVV10_at_400_C": {"equation": "MoCl₅ → MoCl₄* + Cl*", "doubts": ["Some of these results are doubtful; see the notes after them."], "sort": "scission of its Mo–Cl bond", "lengths_at_its_top_Å": {"Mo–Cl, parting": 3.07}, "barrier_eV": "Its top lies below the bound state that is given.", "top_eV": {"r²SCAN+rVV10": -4.11, "rev-vdW-DF2": -3.54, "optB88-vdW": -3.39, "spread": "0.72 eV (18%)"}, "reaction_energy_eV": {"r²SCAN+rVV10": -4.24, "rev-vdW-DF2": -3.63, "optB88-vdW": -3.45, "spread": "0.79 eV (19%)"}, "vibrations": "from the clean face and estimated", "notes_on_the_results": {"doubts": ["Its saddle wasn't followed down to the reactants and the products.", "The search moved inhibitors by up to 3.6 Å across the face, and the energies include that. No barrier to those moves was calculated, so the layer may block more than this shows."]}}, "log10_rate_of_the_fastest_reaction_per_site_per_second": {"r²SCAN+rVV10": [4.1, 4.1, 4.0], "rev-vdW-DF2": [4.1, 4.1, 4.0], "optB88-vdW": [4.1, 4.1, 4.0], "spread": [0.0, 0.0, 0.0]}, "other_reactions": [{"equation": "MoCl₅ → its products* (Mo–Cl parted)", "doubts": ["Some of these results are doubtful; see the notes after them."], "r²SCAN+rVV10": {"reaction_energy_eV": -2.83}, "notes_on_the_results": {"doubts": ["No barrier was found.", "That nothing hinders its way from the gas is the learned potential's finding alone.", "Its product has a MoCl₄ with no bond to the face or the layer. Whether that would stay wasn't calculated."]}}], "notes_on_the_results": {"doubts": ["The bound precursor is partly or wholly an ion, with no bond to the face or the layer. Such ions repel, so this binding holds only for about one to a cell, and doesn't show that they would fill the sites. No hybrid checked that transfer of charge, which semilocal functionals tend to overstate."]}}}, "precursor_on_a_layer_with_one_molecule_missing": {"W(110)": {"note": "These take the layer as given, though r²SCAN+rVV10 doesn't show it to stay at 250 or 400 or 550 °C.", "cell": "1.48 nm², with 111 atoms in the slab and its layer, 2×2 k-points and a cutoff of 510 eV", "not_searched": ["No further reaction was searched, since in the learned potential the precursor reacts freely with the face itself."], "whole_molecule": {"held_by": "bonding of its Mo to the face's W and bonding of its Cl to the face's W", "shortest_distances_Å": {"its Mo to the face's W": 2.61}, "bader_charge_of_the_bound_molecule_e": -2.07, "binding_energy_eV": {"r²SCAN+rVV10": -6.62, "rev-vdW-DF2": -6.08, "optB88-vdW": -5.98, "spread": "0.64 eV (10%)"}, "vibrations": "estimated", "desorption": {"log10_prefactor_per_second_at_400_C": 18.7, "log10_rate_constant_per_second": {"r²SCAN+rVV10": [-44.3, -30.3, -21.4], "rev-vdW-DF2": [-39.1, -26.2, -18.1], "optB88-vdW": [-38.2, -25.5, -17.5], "spread": [6.1, 4.8, 3.9]}}}, "fastest_reaction_by_r²SCAN+rVV10_at_400_C": {"equation": "MoCl₅ → its products* (Mo–Cl parted)", "doubts": ["Some of these results are doubtful; see the notes after them."], "sort": "the reaction of a pose as DFT relaxed it", "reaction_energy_eV": {"r²SCAN+rVV10": -7.1, "rev-vdW-DF2": -6.48, "optB88-vdW": -6.41, "spread": "0.69 eV (10%)"}, "vibrations": "estimated", "notes_on_the_results": {"doubts": ["No barrier was found on the path to its product, so its rate is an upper limit.", "That nothing hinders its way from the gas is the learned potential's finding alone."]}}, "log10_rate_of_the_fastest_reaction_per_site_per_second": {"r²SCAN+rVV10": [4.1, 4.1, 4.0], "rev-vdW-DF2": [4.1, 4.1, 4.0], "optB88-vdW": [4.1, 4.1, 4.0], "spread": [0.0, 0.0, 0.0]}, "other_reactions": [{"equation": "MoCl₅ → MoCl₄* + Cl*", "doubts": ["Some of these results are doubtful; see the notes after them."], "r²SCAN+rVV10": {"reaction_energy_eV": -7.1}, "notes_on_the_results": {"doubts": ["Its product is a lower form that another search met, perhaps at another place, and no path to that form was searched."]}}]}}, "comparison": {"about": "These are calculated steps on ideal slabs, and no forecast of whether or where a film grows, even where the methods agree. A rule that we built on such steps called 22 of 50 published cases of selective deposition rightly (44%), where always saying “no selectivity” gets 25. What follows comes from the same states as the rates above. The precursor's uptake is how often an empty site gains it for at least a second. Where the bound molecule stays that long, every collision is assumed to count, less any that a calculated saddle before that state turns back. Otherwise it's the collisions times the chance of its likeliest reaction that leaves its central atom there. It has a range where a product can fall back or carry that atom off, or where the whole molecule, if it ignored its neighbours, would fill most sites but leaves within a second, as the further step that uses that state up takes a second or no time. Where r²SCAN+rVV10 has a by-product leave within that second, its calculated exit is the further step, and gives no range. By our own criterion the inhibitor stays where a lone molecule takes the layer's form within 100 s at 100 Pa, and then can't return to the gas within a second. A form that loses an H to a metal, or an acidic one to a bare metallic nitride's N or a metal's adsorbed O (whose hop to the metal is assumed), stays instead unless it's over 0.2 eV uphill in free energy, with that H adsorbed or gone as H₂ at 0.1 Pa, and always where we lack the H's energy. The layer is then taken to be complete, unless heat removes one of its molecules, or takes one over the top of a scission on a metal (other than a β hydrogen's), within a second, which may only thin it, and the precursor then has no rate. Nor has it where a form that wouldn't last crosses such a top, or loses one of two fragments other than H, sooner than it returns to the gas. Otherwise, where no form stays the surface is taken to be clean, though a few molecules may still break there, and where only another form does, whose layer wasn't calculated, the precursor has no rate. A layer is full by our own cut-off on what a further molecule gains, and a missing molecule's site is as it was before the inhibitor came. Further bonds, cross-links and reactions of a molecule's leftover ligands are left out, and only a few sorts of loss were searched. A form that has given off a by-product is assumed not to return, though on a hydroxylated oxide it might, by taking a neighbouring OH's proton.", "the_inhibitor's_fate": {"W(110)": {"note": "These leave out a possible way of decomposing, which wasn't searched.", "r²SCAN+rVV10": ["thins or decomposes", "thins or decomposes", "stays in another form"], "rev-vdW-DF2": ["thins or decomposes", "thins or decomposes", "stays in another form"], "optB88-vdW": ["thins or decomposes", "thins or decomposes", "stays in another form"]}, "Si₃N₄": {"r²SCAN+rVV10": ["reacts too slowly to stay", "reacts too slowly to stay", "reacts too slowly to stay"], "rev-vdW-DF2": ["reacts too slowly to stay", "reacts too slowly to stay", "reacts too slowly to stay"], "optB88-vdW": ["reacts too slowly to stay", "reacts too slowly to stay", "reacts too slowly to stay"], "HSE06-D3(BJ)": ["reacts too slowly to stay", "reacts too slowly to stay", "reacts too slowly to stay"], "ωB97M-V": ["reacts too slowly to stay", "reacts too slowly to stay", "reacts too slowly to stay"]}}, "log10_of_the_precursor's_uptake_on_W(110)_over_that_on_Si₃N₄": {"without the inhibitor": {"r²SCAN+rVV10": [0.0, 0.1, 0.5], "rev-vdW-DF2": [0.0, 0.5, "0.4 to 1.4"], "optB88-vdW": [0.0, 0.0]}}, "at_400_C": {"the inhibitor": "By r²SCAN+rVV10, on W(110) the inhibitor thins or decomposes, and on Si₃N₄ it reacts too slowly to stay. On W(110) heat breaks up a better-held molecule of the layer in very roughly 10^-7 s (C₄H₁₂NSi* → CH₃* + C₃H₉NSi*, +0.5 eV), though its fragments may rejoin. What that leaves can differ from the calculated gap.", "without the inhibitor": "By r²SCAN+rVV10, on W(110) the precursor binds by 6.8 eV and stays, and is assumed to be taken up at every collision, which is an upper limit, as any barrier on its way in is left out. On Si₃N₄ the precursor is taken up by reacting (N–H* + MoCl₅ → N–MoCl₄* + HCl), at about 10^4 s⁻¹. On Si₃N₄ that uptake is an empty site's, but most sites hold the whole molecule, and so react at about 10^2 s⁻¹. Its calculated uptake is within tenfold on the two by all 3 methods. It's over 1 s⁻¹ on both by all 3 methods."}}, "run_times": {"about": "Measured hours of all the calculations that this pair draws on, most of which other records share. A card is a GPU.", "programs": ["dft", "dft", "PET-MAD-S 1.6.0", "simple-dftd3 1.7"], "r²SCAN+rVV10": {"core_hours": 853.34}, "rev-vdW-DF2": {"core_hours": 91.82}, "optB88-vdW": {"core_hours": 77.29}, "HSE06-D3(BJ)": {"core_hours": 0.07, "card_hours": 0.09}, "ωB97M-V": {"core_hours": 0.09, "card_hours": 0.05}, "searches, and other runs": {"core_hours": 275.55, "card_hours": 0.12}}}